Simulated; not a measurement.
{"formula": "RbK2Zn2F7", "space_group": "I4/mmm", "property": "effective masses", "method": {"name": "r²SCAN without spin–orbit coupling or phonons, as the bare bands' conductivity masses, averaged over each edge's carriers at 300 K", "program": "The DFT code and BoltzTraP2 26.3.1", "known_error": "In our tests against HSE06 with spin–orbit coupling, r²SCAN's mean masses were 8% off for the electrons of 12 semiconductors and 13% off for the holes of nine, which were mostly too light."}, "notes": ["A carrier's mass is the harmonic mean over directions.", "The distance to the next band is the least at one k-point, among the states within 0.1 eV of the edge.", "Values are capped at 50 mₑ. A heavier mass is only rough, and the interpolation's noise can make it far too light.", "Coordinates of k are in the reciprocal axes of the conventional cell.", "The remaining notes are on the crystal's structure and ground state.", "The gap of a halide in r²SCAN is typically 25 to 35% too narrow, by our tests."], "values": {"electron_mass_mₑ": 0.51, "electron_masses_by_direction_mₑ": {"in the ab plane": 0.49, "along c": 0.57}, "electron_density_of_states_mass_mₑ": 0.51, "effective_density_of_conduction_states_at_300_K_per_cm3": 9.2e+18, "conduction_bottom_at": "Γ", "distance_to_the_next_conduction_band_eV": 1.5, "hole_mass_mₑ": 1.6, "hole_masses_by_direction_mₑ": {"in the ab plane": 1.1, "along c": "over 50"}, "hole_density_of_states_mass_mₑ": 4.3, "effective_density_of_valence_states_at_300_K_per_cm3": 2.2e+20, "valence_top_at": "zone-boundary point k = (0.5, 0.5, 0)", "distance_to_the_next_valence_band_eV": 0.0}, "structure": {"cell": {"a": 4.079, "c": 21.226}, "sites": [["Rb", "2a", 0, 0, 0], ["K", "4e", 0, 0, 0.1851], ["Zn", "4e", 0, 0, 0.4023], ["F", "2b", 0, 0, 0.5], ["F", "4e", 0, 0, 0.308], ["F", "8g", 0, 0.5, 0.0975]], "relaxed_in": "r²SCAN", "starting_structure": "a calculated one, made by putting other elements into a structure from the Materials Project or the Crystallography Open Database and relaxing it with the learned potential PET-OMat"}, "ground_state": {"method": "r²SCAN", "program": "dft", "energy_above_hull_meV_per_atom": 3, "magnetic_order": "none"}, "notes_on_the_results": {"notes": ["Holes, whose edge lies at the zone-boundary point k = (0.5, 0.5, 0): 1.07 mₑ in the ab plane and 990 along c, with a harmonic mean of 1.61. Their density-of-states mass, with all bands and valleys, is 4.28 mₑ. Two bands meet at the edge, to within 5 meV."]}, "run_times": {"this_property": ["r²SCAN single point with band energies, 2 runs (12 atoms, 64 k-points): 9 s (bands at 41 k-points) and 17 s (bands at 40 k-points) on 4 vCPUs (Intel Xeon).", "r²SCAN single point with band energies, 4 runs (12 atoms, 64 k-points): from 6 s (bands at 250 k-points) to 16 s (bands at 320 k-points) on 16 vCPUs, summing to 41 s.", "BoltzTraP2, band interpolation and Boltzmann transport (12 atoms, 4 bands, 485 irreducible k-points): 15 s on 4 vCPUs (AMD EPYC).", "Together these used 14 vCPU-minutes."]}}